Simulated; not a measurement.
{"formula": "Ac3MnAlS7", "space_group": "P6_3", "property": "magnetocrystalline anisotropy and orbital moments", "method": {"name": "r²SCAN with spin–orbit coupling, in the projected form, by second variation, without the spins' canting", "program": "dft", "known_error": "On insulators with first-row d³ or high-spin d⁵ ions in our tests, it missed the measured anisotropy by up to 0.35 meV per magnetic atom. On eight of those in the DFT code, second variation missed by up to 0.13 meV, which was half of that crystal's measured value, and gave the wrong sign for one with a tiny anisotropy. r²SCAN has no unique form for spins that can tilt. On 60 random magnets with small cells, in the DFT code but with older PAW data and coarser k-meshes, the spin–orbit part in its multicollinear form, which we trust less, differed from the projected form's by a median of 21%, and had the other sign for 6."}, "notes": ["These values belong to the calculated collinear order, which may well not be the real one, and another order would have others.", "The anisotropy is for 0 K, and includes the dipolar energy. We haven't tested the orbital moments against measurements.", "The remaining notes are on the crystal's structure and ground state.", "r²SCAN can choose the wrong magnetic order, or give one to a crystal that really has none."], "caution": "Some of these results are doubtful; see the notes after them.", "values": {"anisotropy_constant_MJ_per_m3": -0.076, "anisotropy_energy_meV_per_magnetic_atom": -0.14, "easy_plane_at_right_angles_to": "c", "direction_is_clear_of_the_known_error": false, "orbital_moments_μB": {"spins along c": {"Mn": 0.008}, "spins along a": {"Mn": 0.009}}}, "structure": {"cell": {"a": 10.643, "c": 6.07}, "sites": [["Mn", "2a", 0, 0, 0], ["Al", "2b", "1/3", "2/3", 0.1556], ["Ac", "6c", 0.1309, 0.3736, 0.7344], ["S", "2b", "1/3", "2/3", 0.5202], ["S", "6c", 0.0793, 0.2273, 0.2546], ["S", "6c", 0.1105, 0.5911, 0.0153]], "relaxed_in": "r²SCAN", "starting_structure": "a guess, made by putting other elements into another crystal's structure, and relaxing or resizing it with learned potentials"}, "ground_state": {"method": "r²SCAN", "program": "dft", "energy_above_hull_meV_per_atom": 0, "magnetic_order": "antiferromagnetic"}, "notes_on_the_results": {"notes": ["In the calculated order, spins are opposed in all of the Mn–Mn pairs at 3.04 Å. The real crystal's pattern can be another.", "Spin–orbit coupling is added to the collinear state by second variation. In r²SCAN the spin moments within atomic spheres are Mn ±4.30 μB. Without spin–orbit coupling, and on a rough k-mesh, the gap is about 2.5 eV.", "The spins come out lying in the plane at right angles to c. Along c they cost 0.141 meV per magnetic atom more, so K = −0.076 MJ/m³, to within about 0.002 from the k-points and their smearing. In our tests on insulators semilocal functionals have missed by as much as this K, so which direction is easiest is in some doubt.", "In meV per magnetic atom, the energy along a less that along c is made of −0.039 from spin–orbit coupling in second variation and −0.102 from the dipolar fields between the atoms (without a sample's shape). Half the change in each element's spin–orbit energy is Mn −0.016, Al +0.000, Ac −0.011, S −0.011. That splits what two elements cause together equally between them, and would add up to the first part if second order were exact.", "Orbital moments are means over a site's atoms, projected on orthogonalised (Löwdin) atomic orbitals, in second variation, and positive where parallel to the atom's spin.", "The dipolar part is summed over the spin density of the run without spin–orbit coupling. It leaves out each atom's field on itself, taking an atom to be all the points that lie nearest to it. With touching spheres as the atoms, it would be −0.103 meV per magnetic atom, in place of −0.102.", "In its projected form, r²SCAN sees the spin density only along the direction that is being tested, so a tilt of the spins away from that direction has no exchange field. Symmetry lets the spins cant when they lie along some of these directions. The projected form leaves out the energy of that canting, which can exceed the whole anisotropy, and reverse its sign. Second variation in the multicollinear form, which includes canting but can also give an ion a false anisotropy, above all one of spin ½, would make the whole energy along a less that along c −0.133 meV per magnetic atom, in place of −0.141.", "The finest k-mesh has 288 points, with a smearing of 0.05 eV. The directions are compared by their free energies at that smearing. The PAW data and the cutoff, of 528 eV, are the defaults of the DFT code.", "The remaining notes are on the crystal's structure and ground state.", "Without a U, the gap in r²SCAN of a compound with moments on an open d shell can be several times too narrow."]}, "run_times": {"this_property": ["r²SCAN single point (24 atoms, 36 k-points, spin-polarised): 36 s on 8 vCPUs (Intel Xeon).", "NumPy and SciPy, dipolar sum over the spin density: 20 s on 8 vCPUs (Intel Xeon).", "r²SCAN single point with force-theorem magnetic anisotropy, continued from the converged state, 2 runs (24 atoms, 36 k-points, 288-point k-mesh for the non-self-consistent bands, spin-polarised): 8.6 to 10 min each on 8 vCPUs (Intel Xeon).", "Together these used 2.6 vCPU-hours."]}}